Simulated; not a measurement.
{"step": "C2H5* → C2H4* + H*", "face": "TaSi₂(10-12)", "about": "Part of a network of reactions for the thermal atomic layer deposition of TaSi2 on itself. The slab was cut from the crystal at rev-vdW-DF2's lattice (a = 4.800, c = 6.586 Å), and is 7.6 Å thick, with its lowest 52% of atoms held and Si outermost. In rev-vdW-DF2 it had the lowest surface energy of 24 endings of 6 low-index faces that aren't polar, each in its smallest cell, at chemical potentials midway between those of the film's equilibria with its two neighbouring solids. In rev-vdW-DF2's tests of this slab with Cl, CO and an adatom, a finer k-mesh than the energies' moved an energy of adsorption by up to 0.009 eV (0.6%), a wider cell (where the site was the same) by 0.01 eV (0.7%), and more held layers by 0.06 eV (3.8%), where the percentages are of those energies' mean size.", "method": "Plane-wave PAW DFT in our DFT code. rev-vdW-DF2 made the structures and vibrations, from starts that learned potentials proposed, and r²SCAN+rVV10, optB88-vdW and RPBE are single points on those structures. optB88-vdW is close kin to rev-vdW-DF2, so their agreement shows little, and RPBE has no dispersion, so it binds large fragments too weakly. A star marks what is adsorbed. Each fragment is alone in its cell on a clean face, where a film that grows is crowded and rough. Energies are electronic, with no zero-point energy unless they say so. The slab is Ta27Si60, with its lowest 45 atoms held, in a cell of 1.53 nm² by 25 Å, with a dipole correction. Its k-mesh is 2×2 shifted for structures and 3×3 shifted for energies, which are extrapolated from a Gaussian smearing of 0.2 eV. Each energy had a search for lower electronic states. rev-vdW-DF2's also tested for a magnet, and the other methods have spin only where it found one. Wavenumbers are with the slab held still, so by the reduced mass the stretch of a bond to one of its atoms is too low, by up to about half where that atom is much the lighter. Reactants and products are each at their lowest found, and apart, from runs that aren't among those timed here. Atoms count as bonded within 1.22 times the sum of their covalent radii plus 0.1 Å, and hollows of different stacking aren't told apart.", "search": "The learned potential PET-MAD began 18 scans and 40 guesses with the bonds half made, and refined the lowest, which it also tried at 24 other places. Another learned potential climbed from 32 copies of the lowest tops. DFT tried 4 of the lowest paths, and a lower one may exist. Moves between sites and conformers are taken to be faster than the step. One calculator jumped between all these structures, which is the likely cause of any warning on its trajectory's energy.", "known_errors": ["Against 15 barriers of small molecules on Ru, Rh, Ir and NiAl, derived from measurements (three are those of functionals that match molecular beams, one of them RPBE), the mean absolute error was 0.41 eV (46% of the mean size) in rev-vdW-DF2, 0.50 (55%) in r²SCAN+rVV10, 0.35 (39%) in optB88-vdW and 0.16 (18%) in RPBE. On average rev-vdW-DF2 put the 7 from the gas 0.56 eV (77%) too low, the 5 splittings on the surface 0.29 eV (31%) too low and the 3 recombinations 0.28 eV (22%) too high. In rev-vdW-DF2, 29 differences between them of over 0.2 eV (0.87 on average) were 58% off, and 86% had the right sign. So rev-vdW-DF2 missed our pass mark (0.2 eV and 25%, with differences under 50% off and 85% right in sign). RPBE met it. Trends between faces are barely tested. No measured case had a halogen, a precursor or a large ligand, or was on Mo or a silicide.", "A random 162 steps were searched again on PET-MAD alone, about three times as hard and from another seed. In rev-vdW-DF2 its top was over 0.1 eV lower (about 14% of a typical barrier) in 24, and that much higher in 11. Only 10 of the lower ones were converged saddles that lead to the products, and those were at most 0.5 eV lower.", "As a test of the program alone, VASP made r²SCAN+rVV10 single points on the same structures for 1099 steps of smaller fragments without spin. Its barriers differed from our DFT code's by a mean 0.004 eV (0.6% of their mean size), and by at most 0.03."], "outcome": "The top is a saddle that was converged on DFT's forces, with a negative curvature along its mode. DFT relaxations from its two sides gave the structures before and after it. Those could stop at 0.05 eV/Å, so either may be a shelf and no true minimum.", "top_above_the_reactants_eV": {"rev-vdW-DF2": 1.13, "r²SCAN+rVV10": 1.18, "optB88-vdW": 1.19, "RPBE": 1.18, "range": "0.06 eV, 5% of their mean size (0.06 eV without RPBE)"}, "reaction_energy_eV": {"rev-vdW-DF2": 0.32, "r²SCAN+rVV10": 0.25, "optB88-vdW": 0.36, "RPBE": 0.5, "range": "0.25 eV, 70% of their mean size (0.11 eV without RPBE)", "signs": "agree"}, "rates": {"about": "By transition-state theory, at kT/h over the highest in free energy of the top and the two sides, with no tunnelling, diffusion or count of equivalent paths. Where two fragments meet, a constant is per site, and is to be multiplied by both coverages. The adsorbate's atoms vibrate harmonically on a rigid slab, with imaginary modes and those under 50 cm⁻¹ raised to that, which understates the entropy of what is loosely bound.", "°C": [200, 300, 400], "forward": {"rev-vdW-DF2_zero_point_change_to_the_top_eV": -0.14, "rev-vdW-DF2_prefactor_over_the_top_at_300_°C_per_s": "2.6e+12", "log10_rate_constant_per_s": {"rev-vdW-DF2": [1.8, 3.7, 5.0], "r²SCAN+rVV10": [1.4, 3.3, 4.7], "optB88-vdW": [1.2, 3.2, 4.6], "RPBE": [1.3, 3.3, 4.7], "range": [0.6, 0.5, 0.4], "range_without_RPBE": [0.6, 0.5, 0.4]}}, "backward": {"rev-vdW-DF2_zero_point_change_to_the_top_eV": -0.02, "rev-vdW-DF2_prefactor_over_the_top_at_300_°C_per_s": "1.7e+13", "log10_rate_constant_per_s": {"rev-vdW-DF2": [4.7, 6.2, 7.3], "r²SCAN+rVV10": [3.5, 5.3, 6.5], "optB88-vdW": [4.5, 6.1, 7.2], "RPBE": [6.1, 7.4, 8.3], "range": [2.6, 2.1, 1.8], "range_without_RPBE": [1.2, 0.9, 0.8]}}}, "in_rev-vdW-DF2": {"apart": {"C2H5*": "C to 1 Si and 1 Ta; H to 1 Ta", "C2H4*": "C to 1 Si; C to 1 Si and 1 Ta; H to 1 Ta", "H*": "H to 1 Si and 1 Ta"}, "along_the_path": {"before": {"eV_against_the_top_on_the_structures_mesh": -0.99, "parting_C4–H7_Å": 1.1, "bonded": "C to 1 Si"}, "top": {"eV_against_the_top_on_the_structures_mesh": 0.0, "parting_C4–H7_Å": 1.64, "bonded": "C to 1 Si; C to 1 Ta; H to 1 Ta"}, "after": {"eV_against_the_top_on_the_structures_mesh": -0.45, "parting_C4–H7_Å": 2.52, "bonded": "C to 1 Si; C to 1 Ta; H to 1 Si and 1 Ta"}}, "at_the_top": {"bonds_to_the_slab_Å": {"C1–Si(s)": [1.89], "C4–Ta(s)": [2.5], "H7–Ta(s)": [1.89]}, "own_bonds_Å": {"C1–H2": 1.1, "C1–H3": 1.1, "C1–C4": 1.53, "C4–H5": 1.1, "C4–H6": 1.1}, "bader_charge_e": -1.02, "bader_charges_e": {"C1": -0.65, "H2": 0.03, "H3": 0.02, "C4": -0.26, "H5": 0.02, "H6": 0.01, "H7": -0.19}, "work_function_eV": {"clean": 4.94, "with_it": 4.63}, "d_band_centre_of_the_bonded_atoms_when_clean_eV": 0.62, "largest_move_of_a_slab_atom_Å": 0.31, "wavenumbers_cm-1": "1028i 126 182 191 358 532 655 724 757 951 960 1055 1123 1190 1376 1386 1605 2924 2938 2970 2985", "structure_Å": "C1 0.00 0.00 1.79; H2 0.86 -0.08 2.47; H3 -0.77 -0.71 2.12; C4 -0.55 1.42 1.65; H5 -1.20 1.74 2.49; H6 0.27 2.15 1.60; H7 -2.01 1.24 0.91; Si(s) 0.32 -0.40 -0.03; Ta(s) -1.22 1.74 -0.74"}}, "run_times": ["a search for a fragment's poses with the learned potential PET-MAD (94 atoms): 201 s on 16 vCPUs (Intel Xeon).", "a search for a step's saddles with the learned potential PET-MAD (94 atoms): 798 s on 16 vCPUs (AMD EPYC).", "rev-vdW-DF2 search for a saddle and its ends in our DFT code, with the learned potential PET-MAD choosing the steps, 2 runs (94 atoms): 1,098 to 1,381 s each on 16 vCPUs (AMD EPYC, Intel Xeon).", "rev-vdW-DF2 relaxation of a slab in our DFT code (87 atoms): 36 s on 16 vCPUs (AMD EPYC).", "rev-vdW-DF2 single point on a slab in our DFT code, with a search for lower electronic states, 3 runs (87 to 94 atoms): 24 to 420 s each on 16 vCPUs (AMD EPYC, Intel Xeon).", "r²SCAN+rVV10 single point on a slab in our DFT code, with a search for lower electronic states, 2 runs (87 to 94 atoms): 135 to 308 s each on 16 vCPUs (AMD EPYC, Intel Xeon).", "optB88-vdW single point on a slab in our DFT code, with a search for lower electronic states, 2 runs (87 to 94 atoms): 43 to 83 s each on 16 vCPUs (AMD EPYC).", "RPBE single point on a slab in our DFT code, with a search for lower electronic states, 2 runs (87 to 94 atoms): 48 to 90 s each on 16 vCPUs (AMD EPYC, Intel Xeon).", "searches for saddles and their ends with a learned potential, and not DFT (94 atoms): 13 s on one shared H100.", "rev-vdW-DF2 force constants of an adsorbate by finite differences in our DFT code, 2 runs (94 atoms): 407 to 682 s each on 16 vCPUs (AMD EPYC, Intel Xeon)."]}